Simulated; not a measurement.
{"series": "dissociative adsorption, as the face changes (reaction: HCl(g) → Cl* + H*; crystal: AlN; cover of the other sites: none)", "what_changes": "the face", "about": "These values are gathered from the members' own records, and the series may have further members that aren't given here. A pair of members is compared in the methods that have both. The methods disagree on it if two put it in opposite orders, each by more than any stated margin, and it's otherwise too close to tell if one is within that margin. Signs are counted likewise. A percentage is null where the mean size is within the margin. Agreement between methods doesn't show that they're right.", "quantities": [{"quantity": "the reaction energy, in eV", "methods_and_checks": ["Plane-wave PAW DFT on slabs in the DFT code, with no zero-point terms. A learned potential proposed the structures, r²SCAN+rVV10 converged them, and any other method is a single point on those. This sort of step missed our check against measurements. Against 3 measured activation energies of hydrides' and HCl's sticking on Si(001) and Ge(001), with zero-point terms added and the lowest of our mechanisms for each, r²SCAN+rVV10 was off by 0.33 eV on average (98% of their mean size), and too low in each. On the same structures the error was 0.26 eV (77%) in HSE06-D3(BJ), 0.21 eV (62%) in rev-vdW-DF2, 0.19 eV (57%) in RPBE. An apparent activation energy of sticking is only a rough measure of the saddle's energy from the gas. RPBE has no dispersion term, so can put a state that dispersion binds, as it does a large adsorbed molecule, far too high. The methods' agreement is therefore also counted without it."], "members": [{"member": "(000-1)-2×2 with metal adatoms, at an adatom and the nearest rest atom (bare Al and bare N)", "r²SCAN+rVV10": -4.27, "HSE06-D3(BJ)": -4.39, "rev-vdW-DF2": -3.98, "RPBE": -3.81, "ωB97M-V": -4.34}, {"member": "(0001)-2×2 with metal adatoms, at an adatom and the nearest rest atom (bare Al and bare Al)", "note": "Its own record lists a doubt.", "r²SCAN+rVV10": -3.01, "HSE06-D3(BJ)": -3.1, "rev-vdW-DF2": -2.87, "RPBE": -2.26}], "agreement": {"margin": 0.03, "all methods but RPBE": {"on_each_member's_sign": {"agree": 2, "disagree": 0}, "on_each_pair's_order": {"agree": 1, "disagree": 0}}, "all methods": {"on_each_member's_sign": {"agree": 2, "disagree": 0}, "on_each_pair's_order": {"agree": 1, "disagree": 0}}, "HSE06-D3(BJ) against r²SCAN+rVV10": {"on_each_member's_sign": {"agree": 2, "disagree": 0}, "on_each_pair's_order": {"agree": 1, "disagree": 0}, "mean_difference": -0.105, "mean_absolute_difference_as_percent_of_the_mean_size": 2.9, "mean_absolute_difference_in_changes_between_members_as_percent_of_their_mean_size": 2.4}, "rev-vdW-DF2 against r²SCAN+rVV10": {"on_each_member's_sign": {"agree": 2, "disagree": 0}, "on_each_pair's_order": {"agree": 1, "disagree": 0}, "mean_difference": 0.215, "mean_absolute_difference_as_percent_of_the_mean_size": 5.9, "mean_absolute_difference_in_changes_between_members_as_percent_of_their_mean_size": 11.9}, "RPBE against r²SCAN+rVV10": {"on_each_member's_sign": {"agree": 2, "disagree": 0}, "on_each_pair's_order": {"agree": 1, "disagree": 0}, "mean_difference": 0.605, "mean_absolute_difference_as_percent_of_the_mean_size": 16.6, "mean_absolute_difference_in_changes_between_members_as_percent_of_their_mean_size": 23.0}}}]}